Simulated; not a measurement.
{"material": "Pt₃Sn(111) on Li₂CO₃(001) (zabuyelite structure)", "family": "metal films on oxides and halides", "design": {"metal": "Pt3Sn(111)", "substrate": "Li2CO3(001)"}, "interface": "Pt₃Sn(111) on Li₂CO₃(001) (zabuyelite structure)", "metal_structure": "L1₂", "model": "A clean film on a clean face, at 0 K. It is strained to a common cell with at least six of its atoms to a layer, and never to a smaller one or a multiple of that, even where the two lattices match, so it usually meets the face at many different sites. The work of adhesion is the work to part them, or twice the metal's surface energy if that is less. The contact angle follows from it by the Young–Dupré equation.", "method": "r²SCAN+rVV10 with PAW at 450 eV, in the DFT code. The learned potential PET-MAD searched for the face's reconstruction and the film's placing, and DFT relaxed the lowest that it found, with the ceramic's lower half held and the film's outer layers rigid. There is no dipole correction. Each material's crystal and surface energy, and an insulator's band edges, were calculated once beforehand, and aren't among this design's timed runs.", "check_against_measurements": {"summary": "The work of adhesion was compared with published wetting, mostly read at second hand (Harding 1970, Ogino 1973, Li 1992, Gladkikh 2015, and others). Nearly all is of liquid drops, whose works were divided by 0.78, the median ratio of the liquids' measured tensions to the calculated surface energies. On 46 pairs, changes were 0.73 J/m² off, against 0.84 for predicting none, but changes of substrate alone were no better than predicting none, and Fe, Co and Ni on silica came out about 1 J/m² too low. So the least change is supported only for a change of metal. A single contact angle, fitted to all pairs, does better, at 0.60. Pairs that reacted in the laboratory were left out, though some are allowed here, such as Ti on MgO. The angle was not scored, and the height and the barrier are unchecked. Three pairs that were found later, on Y₂O₃ and BaTiO₃, were missed by 0.4 to 0.6 J/m², and leave those figures nearly as they are. Only 16 of the listed crystals were compared, so the rest are unchecked, as are films of Sb, Bi and compounds.", "properties": {"work of adhesion": {"bar": "missed, with an error in a change of 0.73 J/m² where at most 0.45 was allowed, and 73% of signs right where 80% were needed", "least_change_taken_as_resolved": "0.8 J/m²"}}, "failed": {"a work of adhesion's change between two substrates": "an error in a change of 0.68 J/m², against a bar of 0.45 and 0.60 for predicting no change"}}, "warnings": ["The film is perfectly ordered, and none of its elements is let gather at a face. Its contact angle is only formal."], "caution": "Some of these results are doubtful; see the notes after them.", "work_of_adhesion_J_per_m2": 0.5, "work_to_part_J_per_m2": 0.5, "work_to_part_before_sides_relax_J_per_m2": 0.58, "work_to_part_by_PET_MAD_J_per_m2": 0.15, "given_back_as_sides_relax_J_per_m2": {"film": 0.01, "ceramic": 0.07}, "contact_angle_degrees": 135, "metal_surface_energy_J_per_m2": 1.71, "ceramic_surface_energy_mean_of_both_faces_J_per_m2": 0.36, "first_layer_above_highest_ceramic_atom_angstrom": 2.59, "first_layer_to_nearest_ceramic_atom": {"Pt–Li": {"least_angstrom": 2.99, "mean_angstrom": 3.21, "film_atoms": 9, "film_atoms_near_the_least": 7, "near_means_within_angstrom": 0.35}, "Pt–O": {"least_angstrom": 3.02, "mean_angstrom": 3.3, "film_atoms": 9, "film_atoms_near_the_least": 5, "near_means_within_angstrom": 0.35}, "Pt–C": {"least_angstrom": 3.47, "mean_angstrom": 3.62, "film_atoms": 9, "film_atoms_near_the_least": 9, "near_means_within_angstrom": 0.35}, "Sn–Li": {"least_angstrom": 3.13, "mean_angstrom": 3.18, "film_atoms": 3, "film_atoms_near_the_least": 3, "near_means_within_angstrom": 0.35}, "Sn–O": {"least_angstrom": 2.43, "mean_angstrom": 2.85, "film_atoms": 3, "film_atoms_near_the_least": 2, "near_means_within_angstrom": 0.35}, "Sn–C": {"least_angstrom": 3.16, "mean_angstrom": 3.37, "film_atoms": 3, "film_atoms_near_the_least": 2, "near_means_within_angstrom": 0.35}}, "in_the_top_angstrom_of_a_cell_of_the_bare_face": "3 O, 2 Li and 1 C", "area_angstrom2": 82.4, "film_principal_strains": [0.0102, -0.0233], "angle_as_laid_between_film_shortest_in_plane_bond_and_face_shortest_repeat_degrees": 30.0, "k_mesh": [3, 3, 1], "electron_barrier_with_HSE06_edges_eV": 4.42, "ceramic_HSE06_gap_on_its_mesh_eV": 7.21, "barrier_range_over_the_middle_atoms_eV": 0.22, "barrier_definition": "The bulk's HSE06 conduction edge, lined up on the electrostatic potential at the slab's middle atoms, less the slab's r²SCAN+rVV10 Fermi level. The range is the span of those atoms' line-ups. That span is between single sites of a thin, relaxed slab, and isn't the mean's error. In 173 test designs the innermost atoms alone moved the mean by at most about 0.25 eV.", "bulk_HSE06_and_r2SCAN_edges_seconds_on_16_CPUs": 14, "crystals": ["Li₂CO₃ is indexed in C2/c, with a = 8.307 Å, b = 4.961 Å, c = 6.047 Å, β = 114.2°, as DFT relaxed it. It started from the Crystallography Open Database's entry 9009642, which PET-MAD relaxed first.", "Pt₃Sn is indexed in Pm-3m, with a = 4.010 Å, as DFT relaxed it. It started from the Crystallography Open Database's entry 1523555, which PET-MAD relaxed first."], "structure_relaxed_by_PET_MAD": {"cell_angstrom": [[9.676, 0.0, 0.0], [4.589, 8.518, 0.0], [0.0, 0.0, 29.733]], "elements": ["Li", "Li", "Li", "Li", "O", "O", "O", "O", "C", "C", "C", "C", "O", "O", "O", "O", "O", "O", "O", "O", "Li", "Li", "Li", "Li", "Li", "Li", "Li", "Li", "O", "O", "O", "O", "C", "C", "C", "C", "O", "O", "O", "O", "O", "O", "O", "O", "Li", "Li", "Li", "Li", "Li", "Li", "Li", "Li", "O", "O", "O", "O", "C", "C", "C", "C", "O", "O", "O", "O", "O", "O", "O", "O", "Li", "Li", "Li", "Li", "Li", "Li", "Li", "Li", "O", "O", "O", "O", "C", "C", "C", "C", "O", "O", "O", "O", "O", "O", "O", "O", "Li", "Li", "Li", "Li", "Pt", "Pt", "Pt", "Pt", "Pt", "Pt", "Pt", "Pt", "Pt", "Sn", "Sn", "Sn", "Pt", "Pt", "Pt", "Pt", "Pt", "Pt", "Pt", "Pt", "Pt", "Sn", "Sn", "Sn", "Pt", "Pt", "Pt", "Pt", "Pt", "Pt", "Pt", "Pt", "Pt", "Sn", "Sn", "Sn", "Pt", "Pt", "Pt", "Pt", "Pt", "Pt", "Pt", "Pt", "Pt", "Sn", "Sn", "Sn"], "positions_angstrom": [[3.178, 2.327, 5.521], [5.472, 6.586, 5.521], [8.016, 2.327, 5.521], [10.31, 6.586, 5.521], [2.502, 4.049, 5.5], [4.796, 8.308, 5.5], [7.34, 4.049, 5.5], [9.634, 8.308, 5.5], [0.791, 0.899, 5.733], [3.085, 5.158, 5.733], [5.629, 0.899, 5.733], [7.923, 5.158, 5.733], [4.988, 2.003, 5.687], [7.283, 6.263, 5.687], [9.826, 2.003, 5.687], [12.121, 6.263, 5.687], [2.057, 0.909, 6.04], [4.352, 5.168, 6.04], [6.895, 0.909, 6.04], [9.19, 5.168, 6.04], [5.601, 3.711, 6.153], [7.896, 7.97, 6.153], [10.439, 3.711, 6.153], [12.734, 7.97, 6.153], [2.318, 1.071, 8.017], [4.613, 5.33, 8.017], [7.156, 1.071, 8.017], [9.451, 5.33, 8.017], [5.884, 3.892, 8.146], [8.179, 8.151, 8.146], [10.722, 3.892, 8.146], [13.017, 8.151, 8.146], [2.296, 3.88, 8.468], [4.591, 8.139, 8.468], [7.134, 3.88, 8.468], [9.429, 8.139, 8.468], [2.955, 2.788, 8.451], [5.249, 7.048, 8.451], [7.793, 2.788, 8.451], [10.087, 7.048, 8.451], [0.584, 0.723, 8.811], [2.879, 4.982, 8.811], [5.422, 0.723, 8.811], [7.717, 4.982, 8.811], [4.756, 2.534, 8.936], [7.05, 6.793, 8.936], [9.594, 2.534, 8.936], [11.888, 6.793, 8.936], [0.968, 0.892, 10.755], [3.239, 5.14, 10.792], [5.793, 0.889, 10.765], [8.094, 5.159, 10.772], [5.117, 2.699, 10.927], [7.419, 6.963, 10.91], [9.975, 2.701, 10.897], [12.26, 6.96, 10.923], [5.707, 3.801, 11.255], [8.009, 8.069, 11.233], [10.549, 3.8, 11.261], [12.847, 8.068, 11.241], [2.777, 0.646, 11.197], [5.05, 4.894, 11.264], [7.604, 0.642, 11.221], [9.903, 4.895, 11.234], [2.106, 3.783, 11.654], [4.419, 8.064, 11.575], [6.96, 3.794, 11.57], [9.252, 8.055, 11.586], [3.384, 2.33, 11.763], [5.678, 6.613, 11.695], [8.233, 2.35, 11.677], [10.516, 6.604, 11.734], [2.415, 3.985, 13.639], [4.75, 8.295, 13.563], [7.285, 4.028, 13.563], [9.533, 8.273, 13.564], [3.689, 2.501, 13.771], [5.946, 6.787, 13.712], [8.561, 2.569, 13.676], [10.8, 6.816, 13.727], [4.959, 2.536, 14.031], [7.22, 6.833, 13.975], [9.788, 2.574, 14.059], [12.069, 6.825, 13.999], [10.484, 1.517, 14.041], [12.706, 5.717, 14.035], [5.622, 1.439, 14.099], [7.899, 5.753, 13.968], [5.546, 3.655, 14.206], [7.774, 7.955, 14.224], [10.322, 3.694, 14.473], [12.67, 7.934, 14.204], [2.588, 1.166, 14.661], [4.825, 5.364, 14.25], [7.463, 1.172, 14.417], [9.654, 5.537, 14.524], [7.887, 7.955, 17.293], [12.782, 5.11, 17.295], [12.64, 10.794, 17.297], [7.918, 10.8, 17.291], [12.839, 7.959, 17.293], [8.137, 5.086, 17.297], [15.173, 9.496, 17.287], [10.421, 6.619, 17.286], [5.668, 3.825, 17.29], [10.296, 9.403, 17.119], [5.553, 6.58, 17.158], [10.488, 3.696, 16.93], [11.185, 8.051, 19.609], [6.437, 5.211, 19.61], [15.937, 10.89, 19.617], [11.043, 10.868, 19.606], [6.298, 8.023, 19.606], [11.216, 5.181, 19.613], [8.713, 9.407, 19.603], [13.634, 6.567, 19.601], [8.881, 3.723, 19.612], [13.553, 9.438, 19.526], [8.803, 6.601, 19.523], [4.046, 3.769, 19.524], [9.446, 10.891, 21.918], [14.367, 8.052, 21.918], [9.612, 5.212, 21.918], [9.529, 8.052, 21.918], [4.774, 5.212, 21.918], [14.284, 10.891, 21.918], [11.906, 9.471, 21.918], [7.152, 6.632, 21.918], [12.072, 3.792, 21.918], [7.069, 9.471, 21.918], [11.99, 6.632, 21.918], [7.235, 3.792, 21.918], [7.916, 8.052, 24.233], [12.837, 5.212, 24.233], [12.671, 10.891, 24.233], [7.833, 10.891, 24.233], [12.754, 8.052, 24.233], [7.999, 5.212, 24.233], [15.132, 9.471, 24.233], [10.377, 6.632, 24.233], [5.622, 3.792, 24.233], [10.294, 9.471, 24.233], [5.539, 6.632, 24.233], [10.46, 3.792, 24.233]]}, "structure_relaxed_by_DFT": {"cell_angstrom": [[9.676, 0.0, 0.0], [4.589, 8.518, 0.0], [0.0, 0.0, 29.733]], "elements": ["Li", "Li", "Li", "Li", "O", "O", "O", "O", "C", "C", "C", "C", "O", "O", "O", "O", "O", "O", "O", "O", "Li", "Li", "Li", "Li", "Li", "Li", "Li", "Li", "O", "O", "O", "O", "C", "C", "C", "C", "O", "O", "O", "O", "O", "O", "O", "O", "Li", "Li", "Li", "Li", "Li", "Li", "Li", "Li", "O", "O", "O", "O", "C", "C", "C", "C", "O", "O", "O", "O", "O", "O", "O", "O", "Li", "Li", "Li", "Li", "Li", "Li", "Li", "Li", "O", "O", "O", "O", "C", "C", "C", "C", "O", "O", "O", "O", "O", "O", "O", "O", "Li", "Li", "Li", "Li", "Pt", "Pt", "Pt", "Pt", "Pt", "Pt", "Pt", "Pt", "Pt", "Sn", "Sn", "Sn", "Pt", "Pt", "Pt", "Pt", "Pt", "Pt", "Pt", "Pt", "Pt", "Sn", "Sn", "Sn", "Pt", "Pt", "Pt", "Pt", "Pt", "Pt", "Pt", "Pt", "Pt", "Sn", "Sn", "Sn", "Pt", "Pt", "Pt", "Pt", "Pt", "Pt", "Pt", "Pt", "Pt", "Sn", "Sn", "Sn"], "positions_angstrom": [[3.178, 2.327, 5.521], [5.472, 6.586, 5.521], [8.016, 2.327, 5.521], [10.31, 6.586, 5.521], [2.502, 4.049, 5.5], [4.796, 8.308, 5.5], [7.34, 4.049, 5.5], [9.634, 8.308, 5.5], [0.791, 0.899, 5.733], [3.085, 5.158, 5.733], [5.629, 0.899, 5.733], [7.923, 5.158, 5.733], [4.988, 2.003, 5.687], [7.283, 6.263, 5.687], [9.826, 2.003, 5.687], [12.121, 6.263, 5.687], [2.057, 0.909, 6.04], [4.352, 5.168, 6.04], [6.895, 0.909, 6.04], [9.19, 5.168, 6.04], [5.601, 3.711, 6.153], [7.896, 7.97, 6.153], [10.439, 3.711, 6.153], [12.734, 7.97, 6.153], [2.318, 1.071, 8.017], [4.613, 5.33, 8.017], [7.156, 1.071, 8.017], [9.451, 5.33, 8.017], [5.884, 3.892, 8.146], [8.179, 8.151, 8.146], [10.722, 3.892, 8.146], [13.017, 8.151, 8.146], [2.296, 3.88, 8.468], [4.591, 8.139, 8.468], [7.134, 3.88, 8.468], [9.429, 8.139, 8.468], [2.955, 2.788, 8.451], [5.249, 7.048, 8.451], [7.793, 2.788, 8.451], [10.087, 7.048, 8.451], [0.584, 0.723, 8.811], [2.879, 4.982, 8.811], [5.422, 0.723, 8.811], [7.717, 4.982, 8.811], [4.756, 2.534, 8.936], [7.05, 6.793, 8.936], [9.594, 2.534, 8.936], [11.888, 6.793, 8.936], [0.973, 0.881, 10.748], [3.248, 5.13, 10.794], [5.806, 0.875, 10.743], [8.103, 5.148, 10.766], [5.128, 2.68, 10.921], [7.432, 6.954, 10.901], [9.983, 2.684, 10.883], [12.268, 6.947, 10.907], [5.718, 3.782, 11.253], [8.016, 8.063, 11.225], [10.558, 3.783, 11.249], [12.853, 8.054, 11.232], [2.776, 0.636, 11.204], [5.057, 4.872, 11.29], [7.608, 0.628, 11.231], [9.912, 4.879, 11.233], [2.118, 3.76, 11.635], [4.43, 8.047, 11.552], [6.976, 3.772, 11.545], [9.263, 8.054, 11.566], [3.399, 2.318, 11.744], [5.689, 6.6, 11.689], [8.249, 2.332, 11.66], [10.521, 6.593, 11.712], [2.424, 3.963, 13.604], [4.75, 8.279, 13.534], [7.307, 4.011, 13.516], [9.55, 8.25, 13.547], [3.722, 2.47, 13.732], [5.936, 6.773, 13.713], [8.571, 2.571, 13.639], [10.804, 6.799, 13.668], [4.971, 2.494, 14.058], [7.221, 6.814, 13.926], [9.802, 2.567, 14.011], [12.076, 6.806, 13.937], [10.5, 1.513, 13.963], [12.715, 5.699, 13.956], [5.59, 1.376, 14.277], [7.897, 5.735, 13.881], [5.589, 3.598, 14.17], [7.782, 7.934, 14.167], [10.336, 3.68, 14.451], [12.67, 7.915, 14.157], [2.584, 1.14, 14.556], [4.83, 5.31, 14.182], [7.494, 1.154, 14.406], [9.646, 5.533, 14.464], [7.93, 7.992, 17.187], [12.818, 5.145, 17.198], [12.653, 10.829, 17.195], [7.851, 10.859, 17.205], [12.757, 8.025, 17.199], [8.059, 5.148, 17.2], [15.122, 9.459, 17.202], [10.383, 6.588, 17.195], [5.622, 3.791, 17.211], [10.268, 9.447, 16.968], [5.536, 6.612, 17.084], [10.468, 3.721, 16.876], [11.15, 8.051, 19.516], [6.41, 5.211, 19.517], [15.906, 10.892, 19.531], [11.045, 10.885, 19.515], [6.302, 8.045, 19.505], [11.217, 5.199, 19.524], [8.69, 9.446, 19.509], [13.606, 6.614, 19.5], [8.864, 3.764, 19.518], [13.518, 9.469, 19.448], [8.776, 6.62, 19.442], [4.012, 3.789, 19.453], [9.439, 10.904, 21.83], [14.36, 8.064, 21.83], [9.605, 5.225, 21.83], [9.522, 8.064, 21.83], [4.768, 5.225, 21.83], [14.277, 10.904, 21.83], [11.9, 9.484, 21.83], [7.145, 6.645, 21.83], [12.066, 3.805, 21.83], [7.062, 9.484, 21.83], [11.983, 6.644, 21.83], [7.228, 3.805, 21.83], [7.91, 8.064, 24.144], [12.831, 5.225, 24.144], [12.665, 10.904, 24.144], [7.827, 10.904, 24.144], [12.748, 8.064, 24.144], [7.993, 5.225, 24.144], [15.125, 9.484, 24.144], [10.37, 6.645, 24.144], [5.615, 3.805, 24.144], [10.287, 9.484, 24.144], [5.532, 6.644, 24.144], [10.453, 3.805, 24.144]]}, "notes_on_the_results": {"warnings": ["The ceramic's top, from which the height is taken, is at its highest Li, and 0.36 Å above the bare face's. Of the atoms in its outer 1 Å, 3 of 8 Li have risen by 0.25 to 0.39 Å, 2 of 12 O have risen by 0.26 to 0.28 Å, 1 of 4 C has risen by 0.10 Å and 1 of 12 O has sunk by 0.12 Å. The rest have kept their heights within 0.1 Å."]}, "run_times": ["search of a film's placings with PET-MAD (144 atoms): 115 s on 16 vCPUs (Intel Xeon).", "r²SCAN+rVV10 relaxation of a slab, 5 runs (48 to 144 atoms): 65 to 414 s each on 16 vCPUs (AMD EPYC, Intel Xeon).", "r²SCAN+rVV10 levels of a slab (144 atoms): 227 s on 16 vCPUs (Intel Xeon)."]}